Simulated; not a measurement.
{"formula": "Cu4Au3Ga2", "space_group": "C2/m", "property": "Bader charges", "method": {"name": "r²SCAN, with Bader's analysis of the density", "program": "our DFT code", "known_error": "In our tests on over 100 crystals, our DFT code's and VASP's mean charges of an element differed by 0.01 e in the median, and by about 0.3 e at most, in perchlorates, where our DFT code's match a calculation with all the electrons."}, "notes": ["Sites are numbered by element in the order of the structure's list, and are given only where an element's atoms differ by 0.05 e or more.", "A Bader charge is not an oxidation state: in a salt it's usually smaller, and in an alloy it also counts how the atoms share the space.", "Our own script averages the atoms' charges, and gives any maximum of the density on a bond between two like atoms of a non-metal or metalloid to those atoms.", "Electrons between the atoms, as in an electride, count as an atom's unless the density has a maximum there.", "The values leave out spin–orbit coupling."], "structure": {"cell": {"a": 8.723, "b": 4.382, "c": 6.945, "beta": 103.65}, "sites": [["Cu", "4i", 0.1148, 0, 0.6588], ["Cu", "4i", 0.3203, 0, 0.9925], ["Au", "2a", 0, 0, 0], ["Au", "4i", 0.4347, 0, 0.6694], ["Ga", "4i", 0.2354, 0, 0.3122]], "relaxed_in": "r²SCAN", "starting_structure": "a calculated one from the Alexandria database"}, "values": {"mean_charges_e": {"Cu": 0.16, "Au": -0.59, "Ga": 0.56}, "charges_of_unlike_sites_e": {"Au1": -0.53, "Au2": -0.61}, "mean_basin_volumes_Å3": {"Cu": 11.8, "Au": 19.0, "Ga": 12.3}}, "ground_state": {"method": "r²SCAN", "program": "our DFT code", "energy_above_hull_meV_per_atom": 55, "magnetic_order": "none"}, "run_times": {"this_property": ["Our DFT code, r²SCAN single point with Bader charges (9 atoms, 720 k-points): 20 s on 16 vCPUs (Intel Xeon)."]}}